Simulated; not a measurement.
{"subject": "Segregation of Zr in place of Ru to the Σ3 (111)[1-10] symmetric tilt boundary of RuAl (CsCl type)", "series": ["Guests in place of Ru at the Σ3 (111)[1-10] symmetric tilt boundary of RuAl (CsCl type), in which the guest changes", "Zr in place of Ru at the grain boundaries of RuAl (CsCl type), in which the boundary changes"], "method": "Plane-wave PAW r²SCAN, at a cutoff of 450 eV, with no spin–orbit coupling, zero-point energy or entropy. The periodic cell has 112 sites and one guest for every 0.62 nm² of the boundary, 8.4 Å from its images. Its size is fixed, and its second boundary, whose atoms are held, is 12.5 Å away. The learned potential PET-MAD proposed forms at the boundary from 24 starts. r²SCAN relaxed 2 of those forms, mostly the likeliest to be lowest. The perfect crystal, in a cell of 128 sites, was searched likewise. Throughout, the perfect crystal included, the guest replaces one Ru atom. It may prefer another sort of site, which isn't compared here. A guest beside a vacancy wasn't tried, and a large one may lie lower there. Relaxations ran to 0.015 eV/Å, looser than the program's default, on 6 k-points with a Gaussian smearing of 0.25 eV. Each energy is a single point on 39 k-points, at a smearing of 0.15 eV, with a search for lower electronic states, extrapolated to no smearing. In those the program solves a few k-points and interpolates to the rest, which isn't its default, and the search's trials take a coarser mesh. The other cells' meshes are about as dense. The other methods are such single points on r²SCAN's lowest structures, scaled to their own volume of RuAl: PBEsol (360 eV, lengths × 0.9975) and RPBE (360 eV, lengths × 1.0131). Neighbours are an element's atoms up to 1.25 times as far as its nearest. A segregation energy is a form's energy less that of the guest's lowest form in the perfect crystal, so a negative one means that the boundary binds it. The perfect crystal's lowest form was also relaxed in r²SCAN in a cell of 432 sites. That changes its lowest energy by -0.11 eV in r²SCAN, and the segregation energies count from there. PBEsol and RPBE take r²SCAN's change. Whether the guest would dissolve or precipitate isn't tested.", "known_errors": "In our tests on 6 cases in conducting compounds, twice the area moved the lowest segregation energy by 0.03 eV on average (3% of the mean size, and at most 0.05 eV), and the change in the work of separation by 0.02 eV on average (2% of the mean size, and at most 0.03 eV). Harder searches on other potentials found a form over 0.05 eV lower, in the bulk or at the boundary, in 1 of 20 random cases, and on the faces in 1 of 20. The wider cells were of NiAl, RuAl and TiN, the searches were in those, ZrN and TaN, and neither had a silicide or an antisite. ", "lab_check": "Too few measurements could be compared to pass or fail our segregation energies in conducting compounds. Against the only one, a loosely measured free energy in NiAl, r²SCAN bound the guest too strongly, by 438% of the measured size.", "clean_boundary": {"method": "r²SCAN", "crystal": "CsCl type", "sigma": 3, "disorientation_deg": 60.0, "energy_J_m2": 1.557, "excess_volume_A": 0.43, "work_of_separation_J_m2": 4.41, "roomiest_hole_radius_A": 2.08, "roomiest_hole_radius_in_the_bulk_A": 1.67, "repeat_in_coincidence_cells": 1, "found_by": "A search of 1,140 trials on interatomic potentials, ranked by the learned PET-MAD, varied the grains' slide, the boundary's number of atoms and its repeat, at the crystal's composition. r²SCAN relaxed the lowest candidates, and this is the lowest of those that ended soundly, or the simplest that ties with it."}, "in_the_perfect_crystal": [{"form": "in place of Ru", "r²SCAN": {"site_without_the_guest": {"neighbours": "8 Al at a mean 2.58 Å and 6 Ru at a mean 2.98 Å", "Voronoi_volume_A3": 13.3}, "guest_to_neighbours_A": {"Al": [2.8, 2.8, 2.8, 2.8, 2.8, 2.8, 2.8, 2.8], "Ru": [2.86, 2.86, 2.86, 2.86, 2.86, 2.86]}, "guest_Voronoi_volume_A3": 15.1, "largest_move_of_the_host_A": 0.22, "guest_Bader_charge_e": 1.29, "guest_Hirshfeld_moment_muB": 0.0}, "PBEsol": {"guest_Hirshfeld_moment_muB": 0.0}, "RPBE": {"guest_Hirshfeld_moment_muB": 0.0}}], "at_the_boundary": [{"form": "in place of Ru, 2.6 Å from the plane", "such_places_per_nm2": 12.98, "r²SCAN": {"site_without_the_guest": {"neighbours": "8 Al at a mean 2.62 Å and 6 Ru at a mean 2.96 Å", "Voronoi_volume_A3": 13.5}, "guest_to_neighbours_A": {"Al": [2.74, 2.74, 2.74, 2.83, 2.83, 2.83, 2.88, 2.88], "Ru": [2.77, 2.78, 2.78, 2.94, 2.94, 2.94]}, "guest_Voronoi_volume_A3": 15.1, "largest_move_of_the_host_A": 0.22, "guest_Bader_charge_e": 1.33, "guest_Hirshfeld_moment_muB": 0.0, "segregation_energy_eV": -0.26}, "PBEsol": {"guest_Hirshfeld_moment_muB": 0.0}, "RPBE": {"guest_Hirshfeld_moment_muB": 0.0}}, {"form": "in place of Ru, 1.2 Å from the plane", "such_places_per_nm2": 12.98, "r²SCAN": {"site_without_the_guest": {"neighbours": "4 Ru at a mean 2.70 Å and 7 Al at a mean 2.63 Å", "Voronoi_volume_A3": 13.6}, "guest_to_neighbours_A": {"Ru": [2.34, 2.74, 2.74, 2.74], "Al": [2.74, 2.77, 2.77, 2.77, 2.87, 2.88, 2.88]}, "guest_Voronoi_volume_A3": 15.5, "largest_move_of_the_host_A": 0.21, "guest_Bader_charge_e": 1.18, "guest_Hirshfeld_moment_muB": 0.0, "segregation_energy_eV": -0.07}}], "lowest_form": {"segregation_energy_eV": {"r²SCAN": -0.26, "PBEsol": -0.33, "RPBE": -0.26}, "agreement": "The methods agree on the sign. In r²SCAN, PBEsol and RPBE the boundary binds the guest. They span 0.07 eV, or 21% of the largest."}, "cohesion": {"method": "The cell is parted at a weak cut, though not the weakest, by 13 Å of vacuum, with a dipole correction, and relaxed. The change in the work of separation is the guest's energy on the faces less that in its lowest form at the boundary (Rice and Wang's measure), so a positive one strengthens it and a negative one embrittles it. This is ideal brittle parting, with no plasticity, and it matters only as far as the guest gathers there. r²SCAN relaxed 2 of the potential's forms on the faces.", "lab_check": "Too few measurements could be compared to pass or fail our changes to cohesion in conducting compounds. r²SCAN had the right sign for 0 of 2 guests that mechanical tests find to strengthen NiAl's boundaries, or for 2 of 2 with the guest left where the cut finds it. No other compound was checked.", "doubts": ["Some of these results are doubtful; see the notes after them."], "with_the_guest_in_its_lowest_form_on_or_just_under_either_face": {"form": "in place of Ru, 0.2 Å beyond the outermost plane of a face that ends in Ru", "r²SCAN": {"site_without_the_guest": {"neighbours": "4 Al at a mean 2.52 Å and 3 Ru at a mean 2.81 Å"}, "guest_to_neighbours_A": {"Ru": [2.75, 2.75, 2.75], "Al": [2.79, 2.8, 2.8, 2.81]}, "largest_move_of_the_host_A": 0.27, "guest_Bader_charge_e": 1.31, "guest_Hirshfeld_moment_muB": 0.17, "change_in_work_function_eV": -0.52}, "PBEsol": {"guest_Hirshfeld_moment_muB": 0.02}, "RPBE": {"guest_Hirshfeld_moment_muB": 0.07}}, "with_the_guest_left_where_that_cut_finds_it": "That cut misses the guest, which stays 1.1 Å under a face.", "notes_on_the_results": {"doubts": ["In r²SCAN, PBEsol and RPBE, on the faces, the cell without the guest is magnetic, and the guest can change its moments.", "So its faces are metastable, and the value of a guest that disturbs them is unsure by up to about 0.8 eV."]}}, "structure": {"about": "The lowest form at the boundary, relaxed in r²SCAN, in Å, from the guest outwards. The boundary is normal to z.", "cell": [[8.437, 0.0, 0.0], [4.219, 7.307, 0.0], [0.0, 0.0, 24.968]], "atoms": "Zr 0.00 0.00 0.00; Al 0.00 2.61 0.84; Al -2.26 -1.30 0.84; Al 2.26 -1.30 0.84; Ru -2.04 1.18 1.47; Ru 2.04 1.18 1.47; Ru 0.00 -2.36 1.47; Al 2.24 1.30 -1.13; Al -2.24 1.30 -1.13; Al 0.00 -2.59 -1.13; Al 0.00 0.00 2.88; Al 0.00 0.00 -2.88; Ru -2.05 -1.18 -1.74; Ru 2.05 -1.18 -1.74; Ru 0.00 2.37 -1.74; Ru 2.14 3.64 0.00; Ru 4.22 0.03 0.01; Ru -2.11 1.22 -3.60; Ru 2.11 1.22 -3.60; Ru 0.00 -2.44 -3.60; Ru 2.14 1.23 3.82; Ru 0.00 -2.47 3.82; Ru -2.14 1.23 3.82; Al 4.22 2.44 0.67; Al -4.22 -2.43 -0.99; Al 4.22 0.01 2.66; Al 2.11 3.65 2.66; Al -4.22 -0.03 -2.71; Al -2.13 -3.64 -2.71; Al 0.00 2.43 -4.45; Al 2.11 -1.22 -4.45; Al -2.11 -1.22 -4.45; Ru -4.22 -2.44 1.69; Al 0.00 2.37 4.65; Al 2.05 -1.19 4.66; Al -2.06 -1.19 4.66; Ru 4.22 2.44 -1.92; Ru 0.00 0.00 -5.37; Ru 0.00 0.00 5.42; Ru -4.22 -2.44 -3.55; Ru -4.22 -2.44 4.00; Al -2.11 1.22 -6.07; Al 2.11 1.22 -6.07; Al 0.00 -2.44 -6.07; Al 4.22 2.43 -4.51; Al 4.22 2.44 4.64; Ru -4.22 -0.04 5.30; Ru -2.14 -3.64 5.30; Ru -4.22 -0.02 -5.33; Ru -2.12 -3.65 -5.33; Al 2.11 1.22 6.41; Al 0.00 -2.44 6.41; Al -2.11 1.22 6.41; Ru 6.30 3.64 0.00; Ru 0.00 2.43 7.19; Ru -2.11 -1.22 7.20; Ru 2.11 -1.22 7.20; Ru 0.00 2.44 -7.21; Ru 2.11 -1.22 -7.21; Ru -2.11 -1.22 -7.21; Al -6.30 -3.64 -2.71; Al 6.32 3.65 2.66; Al -4.22 -2.44 -6.06; Al 0.00 0.00 -7.86; Al 0.00 0.00 8.07; Al -4.22 -2.43 6.52; Ru 4.22 2.43 7.16; Ru 4.22 2.43 -7.20; Al 2.11 3.65 -7.86; Al -2.11 3.65 -7.86; Al -4.22 0.00 -7.86; Ru 2.11 1.22 -8.66; Ru -2.11 1.22 -8.66; Ru 0.00 -2.44 -8.66; Ru -6.29 -3.64 5.30; Ru -6.32 -3.65 -5.33; Al 2.11 3.65 8.04; Al 4.22 0.00 8.04; Ru 2.11 1.22 8.92; Ru -2.11 1.22 8.92; Ru 0.00 -2.44 8.92; Ru -4.22 -2.44 -8.66; Al 0.00 2.43 9.81; Al 2.10 -1.22 9.81; Al -2.11 -1.22 9.81; Al 0.00 2.43 -9.82; Al 2.11 -1.22 -9.82; Al -2.11 -1.22 -9.82; Ru -4.22 -2.44 8.95; Ru 0.00 0.00 10.68; Al 6.32 3.65 8.04; Al 4.22 2.43 9.80; Al 4.22 2.43 -9.82; Ru 2.11 1.22 -10.98; Ru -2.11 1.22 -10.98; Ru 0.00 -2.44 -10.98; Ru -2.11 3.65 10.67; Ru 2.11 3.65 10.67; Ru -4.22 0.00 10.67; Al 2.11 1.22 11.41; Al -2.11 1.22 11.41; Al 0.00 -2.44 11.41; Al 0.00 0.00 -11.77; Ru -4.22 -2.44 -10.98; Al -4.22 -2.44 11.42; Al 2.11 3.65 -11.77; Al -2.11 3.65 -11.77; Al -4.22 0.00 -11.77; Ru 0.00 2.43 -12.43; Ru 2.11 -1.22 -12.43; Ru -2.11 -1.22 -12.43; Ru 4.22 2.43 -12.43"}, "run_times": ["relaxations with the learned potential PET-MAD, which propose the guest's sites, 3 runs (112 to 128 atoms): 53 to 99 s each on 16 vCPUs (AMD EPYC).", "r²SCAN relaxation, 11 runs (112 to 128 atoms): 73 to 1,170 s each on 8 vCPUs (AMD EPYC, AMD EPYC 9755).", "r²SCAN single point, with a search for lower electronic states, in the DFT code, 2 runs (128 atoms): 162 to 426 s each on 16 vCPUs (AMD EPYC, Intel Xeon).", "PBEsol stresses of the perfect crystal, for its lattice, in the DFT code (2 atoms): 5 s on 16 vCPUs (AMD EPYC).", "PBEsol single point, with a search for lower electronic states, in the DFT code (128 atoms): 87 s on 16 vCPUs (AMD EPYC).", "PBEsol single point, with a search for lower electronic states, in the DFT code, 2 runs (112 to 128 atoms): 17 to 33 s each on one H200.", "RPBE stresses of the perfect crystal, for its lattice, in the DFT code (2 atoms): 5 s on 16 vCPUs (AMD EPYC).", "RPBE single point, with a search for lower electronic states, in the DFT code (128 atoms): 165 s on 16 vCPUs (AMD EPYC).", "RPBE single point, with a search for lower electronic states, in the DFT code, 3 runs (112 to 128 atoms): 21 to 48 s each on one H100.", "r²SCAN single point, with a search for lower electronic states, in the DFT code, 3 runs (112 atoms): 662 to 1,081 s each on 8 vCPUs (AMD EPYC, Intel Xeon).", "PBEsol single point, with a search for lower electronic states, in the DFT code, 2 runs (112 atoms): 312 to 324 s each on 8 vCPUs (AMD EPYC, AMD EPYC 9755).", "RPBE single point, with a search for lower electronic states, in the DFT code, 2 runs (112 atoms): 357 to 372 s each on 8 vCPUs (AMD EPYC, Intel Xeon 6975P-C).", "r²SCAN single point, with a search for lower electronic states, in the DFT code, 2 runs (112 to 128 atoms): 28 to 79 s each on one H200.", "r²SCAN single point, with a search for lower electronic states, in the DFT code, 5 runs (112 to 432 atoms): 34 to 197 s each on one H100.", "PBEsol single point, with a search for lower electronic states, in the DFT code, 2 runs (112 atoms): 34 to 38 s each on one H100.", "RPBE single point, with a search for lower electronic states, in the DFT code (112 atoms): 56 s on one H200.", "r²SCAN relaxation (432 atoms): 15 s on one H100."]}